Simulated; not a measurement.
{"fragment": "cyclo[CH2CH2CH2CH2CH2]", "formula": "C5H10", "face": "δ-Ni₂Si(100)", "about": "Part of a network of reactions for the thermal atomic layer deposition of Ni2Si on itself. The slab was cut from the crystal at rev-vdW-DF2's lattice (a = 5.016, b = 3.715, c = 7.040 Å), and is 6.9 Å thick, with its lowest 44% of atoms held and Ni outermost. In rev-vdW-DF2 it had the lowest surface energy, by only 1 to 3%, of 57 endings of 9 low-index faces that aren't polar, each in its smallest cell, at chemical potentials midway between those of the film's equilibria with its two neighbouring solids. In rev-vdW-DF2's tests of this slab with Cl, CO and an adatom, a finer k-mesh than the energies' moved an energy of adsorption by up to 0.007 eV (0.5%), a wider cell (where the site was the same) by 0.009 eV (0.7%), and more held layers by 0.07 eV (5.0%), where the percentages are of those energies' mean size. The film is taken to be this form of the crystal, though it may grow in another, or be amorphous.", "method": "Plane-wave PAW DFT. rev-vdW-DF2 made the structures and vibrations, from starts that learned potentials proposed, and r²SCAN+rVV10, optB88-vdW and RPBE are single points on those structures. optB88-vdW is close kin to rev-vdW-DF2, so their agreement shows little, and RPBE has no dispersion, so it binds large fragments too weakly. A star marks what is adsorbed. Each fragment is alone in its cell on a clean face, where a film that grows is crowded and rough. Energies are electronic, with no zero-point energy unless they say so. The slab is Ni48Si24, with its lowest 32 atoms held, in a cell of 1.05 nm² by 25 Å, with a dipole correction. Its k-mesh is 2×2 shifted for structures and 3×3 for energies, which are extrapolated from a Gaussian smearing of 0.2 eV. Each energy had a search for lower electronic states. rev-vdW-DF2's also tested for a magnet, and the other methods have spin only where it found one. Free molecules and solids were relaxed in rev-vdW-DF2 too, in cells and meshes of their own, and each method has one cutoff for them and the slab. Atoms count as bonded within 1.22 times the sum of their covalent radii plus 0.1 Å, and hollows of different stacking aren't told apart. Wavenumbers are with the slab held still, so by the reduced mass the stretch of a bond to one of its atoms is too low, by up to about half where that atom is much the lighter.", "search": "The learned potential PET-MAD relaxed 112 starts, which were made by docking it at random sites. It then tried 96 changes to the lowest. Another learned potential relaxed 144 more starts. DFT relaxed 5 of the proposed structures.", "known_errors": ["Against 9 binding energies of H, O and small molecules on Ru, Rh and Ir, derived from measurements, the mean absolute error was 0.33 eV (29% of the mean size) in rev-vdW-DF2, 0.49 (43%) in r²SCAN+rVV10, 0.33 (29%) in optB88-vdW and 0.29 (25%) in RPBE. In rev-vdW-DF2, all of them were too strong. RPBE's error is mostly that of NH₃ and two alkanes, which it binds too weakly or not at all. In rev-vdW-DF2, 7 differences between them of over 0.2 eV (0.61 on average) were 25% off, and 100% had the right sign. So rev-vdW-DF2 missed our pass mark (0.2 eV and 25%, with differences under 50% off and 85% right in sign). Trends between faces are barely tested. No measured case had a halogen, a precursor or a large ligand, or was on Mo or a compound.", "A random 75 early fragments were searched again, about three times as hard and from another seed. In rev-vdW-DF2 that found a state over 0.1 eV lower (3% of a mean formation energy) in 6 of them, by at most 0.8 eV. The larger ones among them had had about 50 to 65 starts on PET-MAD, where later ones have 112."], "adsorption_energy_eV": {"reaction": "cyclo[CH2CH2CH2CH2CH2](g) → cyclo[CH2CH2CH2CH2CH2]*", "rev-vdW-DF2": -0.69, "r²SCAN+rVV10": -0.8, "optB88-vdW": -0.76, "RPBE": 0.1, "range": "0.90 eV, 153% of their mean size (0.11 eV without RPBE)", "signs": "differ, but only by RPBE's"}, "formation_energy_eV": {"reaction": "5 CH4(g) → cyclo[CH2CH2CH2CH2CH2]* + 5 H2(g)", "rev-vdW-DF2": 2.77, "r²SCAN+rVV10": 3.13, "optB88-vdW": 2.71, "RPBE": 4.2, "range": "1.49 eV, 47% of their mean size (0.42 eV without RPBE)", "signs": "agree"}, "desorption": {"about": "Whole, by detailed balance with an ideal gas, assuming that every collision sticks with no barrier, on 15 sites a nm². It may react sooner. The adsorbate's atoms vibrate harmonically on a rigid slab, with imaginary modes and those under 50 cm⁻¹ raised to that, which understates the entropy of what is loosely bound.", "°C": [200, 300, 400], "rev-vdW-DF2_zero_point_change_on_adsorbing_eV": -0.05, "free_energy_of_adsorption_at_10_Pa_eV": {"rev-vdW-DF2": [0.47, 0.71, 0.94], "r²SCAN+rVV10": [0.35, 0.59, 0.83], "optB88-vdW": [0.39, 0.63, 0.87]}, "log10_rate_constant_per_s": {"rev-vdW-DF2": [8.9, 10.2, 11.0], "r²SCAN+rVV10": [7.8, 9.2, 10.1], "optB88-vdW": [8.1, 9.5, 10.4], "range": [1.1, 1.0, 0.9]}, "unbound_at_this_structure_or_too_weakly_bound_for_a_rate_in": ["RPBE"]}, "in_rev-vdW-DF2": {"bonded": "no bond to the slab", "bonds_to_the_slab_Å": "none, and the nearest contact is 1.84 Å", "own_bonds_Å": {"C1–C4": 1.53, "C4–C7": 1.53, "C7–C10": 1.55, "C1–C13": 1.54, "C10–C13": 1.55}, "bader_charge_e": 0.03, "bader_charges_e": {"C1": 0.04, "C4": 0.04, "C7": 0.04, "C10": 0.03, "C13": 0.04}, "work_function_eV": {"clean": 4.95, "with_it": 4.32}, "largest_move_of_a_slab_atom_Å": 0.06, "wavenumbers_cm-1": "38 40 65 74 91 124 145 262 522 603 713 786 825 873 879 895 899 942 1011 1026 1112 1134 1146 1179 1197 1220 1256 1268 1293 1302 1335 1348 1427 1431 1447 2604 2619 2930 2937 2945 2982 2990 2992 3003 3006", "poses_and_their_eV_above_it_on_the_structures_mesh": [["no bond to the slab", 0.0], ["H to 1 Ni", 0.01]], "structure_Å": "C1 0.00 0.00 3.28; H2 0.15 0.09 4.37; H3 0.77 0.62 2.79; C4 -1.43 0.41 2.94; H5 -1.76 1.35 3.40; H6 -1.50 0.58 1.82; C7 -2.27 -0.81 3.31; H8 -2.46 -0.80 4.39; H9 -3.25 -0.83 2.80; C10 -1.39 -2.02 2.93; H11 -1.69 -2.42 1.95; H12 -1.49 -2.84 3.65; C13 0.07 -1.48 2.87; H14 0.44 -1.54 1.80; H15 0.78 -2.07 3.46"}, "run_times": ["a search for a fragment's poses with the learned potential PET-MAD (87 atoms): 848 s on 16 vCPUs (AMD EPYC).", "relaxations with a learned potential, and not DFT (87 atoms): 39 s on one shared H100.", "rev-vdW-DF2 relaxation of a slab, 6 runs (72 to 87 atoms): 23 to 283 s each on 16 vCPUs (AMD EPYC).", "rev-vdW-DF2 single point on a slab, with a search for lower electronic states, 3 runs (72 to 87 atoms): 17 to 395 s each on 16 vCPUs (AMD EPYC).", "r²SCAN+rVV10 single point on a slab, with a search for lower electronic states, 2 runs (72 to 87 atoms): 100 to 177 s each on 16 vCPUs (AMD EPYC).", "optB88-vdW single point on a slab, with a search for lower electronic states, 2 runs (72 to 87 atoms): 37 to 46 s each on 16 vCPUs (AMD EPYC).", "RPBE single point on a slab, with a search for lower electronic states, 2 runs (72 to 87 atoms): 30 to 53 s each on 16 vCPUs (AMD EPYC, Intel Xeon).", "rev-vdW-DF2 force constants of an adsorbate by finite differences in the DFT code, 3 runs (87 atoms): 417 to 570 s each on 16 vCPUs (AMD EPYC)."]}